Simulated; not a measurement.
{"formula": "Nb3S5", "space_group": "P1", "property": "surface energy and work function", "of": {"face": "(0 1 -1)", "terminations": ["Nb, with 5 S at 1.23 Å beneath it as cut", "5 S, with 5 Nb at 1.57 Å, 5 S at 3.11 Å and Nb at 4.35 Å beneath it as cut"]}, "method": {"name": "r²SCAN on a slab", "program": "dft", "known_error": "In our r²SCAN tests, work functions were 0.2 eV too low on average and up to 0.7 (37 faces of 16 crystals), and five elements' mean surface energies within 21% of measurement; compounds' are untested."}, "notes": ["Those differ slightly, which adds to the error of any difference between the runs, and can by itself fail a check.", "The surface stress is rough: in our test on one face of a metal, it went from 0.8 to 1.9 N/m with the mesh and the thickness.", "The cut breaks 6.1 Nb–S (2.54 to 2.56 Å) and 2.0 Nb–Nb (3.23 Å) bonds per nm², for the two new faces together.", "The slab's two sides differ, so its energy and stress are their means, and any pair of numbers is in the order of the terminations.", "The slab is bare and stoichiometric. A learned potential (PET-OMat) chose its cut and starting positions, from which r²SCAN relaxed it, with its middle held. A reconstruction may have been missed, and no other thickness was tried."], "caution": "The crystal's structure or ground state is in some doubt; see the notes after the results.", "values": {"mean_surface_energy_J_per_m2": 0.75, "work_function_eV": [3.58, 6.12], "mean_tensile_surface_stress_averaged_over_directions_N_per_m": -0.5, "outer_atoms_move_out_from_slab_middle_A": [{"Nb": -0.39}, {"S": -0.02}]}, "structure": {"cell": {"a": 5.837, "b": 7.149, "c": 7.919, "alpha": 108, "beta": 97.22, "gamma": 105.69}, "sites": [["Nb", "1a", 0, 0, 0], ["Nb", "1a", 0.0749, 0.3158, 0.7797], ["Nb", "1a", 0.198, 0.3944, 0.4002], ["Nb", "1a", 0.4052, 0.7924, 0.7971], ["Nb", "1a", 0.5998, 0.1948, 0.1931], ["Nb", "1a", 0.8027, 0.5901, 0.5963], ["S", "1a", 0.0358, 0.6514, 0.9101], ["S", "1a", 0.1035, 0.9506, 0.6919], ["S", "1a", 0.2344, 0.0426, 0.2971], ["S", "1a", 0.3026, 0.3556, 0.0934], ["S", "1a", 0.4515, 0.4376, 0.7014], ["S", "1a", 0.5008, 0.7468, 0.4949], ["S", "1a", 0.6345, 0.8435, 0.0995], ["S", "1a", 0.7029, 0.1535, 0.8904], ["S", "1a", 0.8197, 0.224, 0.4875], ["S", "1a", 0.9032, 0.5509, 0.2964]], "relaxed_in": "r²SCAN", "starting_structure": "a calculated one from the Materials Project", "slab": {"atoms": 32, "thickness_A": 12.0, "surface_cell": {"a": 5.84, "b": 8.87, "gamma": 109.1}}}, "ground_state": {"method": "r²SCAN", "program": "dft", "energy_above_hull_meV_per_atom": 0, "magnetic_order": "none"}, "notes_on_the_results": {"notes": ["Another cut of this face gives 0.7 J/m², as the mean of its two sides.", "The remaining notes are on the crystal's structure and ground state.", "The ground state's bands, in r²SCAN, touch or overlap only slightly, and that functional can close a real gap."]}, "run_times": {"this_property": ["The learned potential PET-OMat, first guess at the structure, which DFT may not use (16 atoms): 11 s on 4 vCPUs (Intel Xeon).", "The learned potential PET-OMat, screening and relaxations of candidate slabs, 3 runs (at most 112 atoms): from 74 s (1 face) to 6.1 min (22 faces) on 16 vCPUs (AMD EPYC), summing to 8.7 min.", "r²SCAN relaxation in a fixed cell, 4 runs (cell with vacuum): from 71 s (32 atoms, 35 k-points, 6 steps) to 4.0 min (80 atoms, 15 k-points, 8 steps) on 16 vCPUs (AMD EPYC), summing to 10 min.", "r²SCAN single point, 8 runs: from 64 s (16 atoms, 770 k-points) to 2.9 min (80 atoms, 28 k-points, cell with vacuum) on 16 vCPUs (AMD EPYC), summing to 15 min.", "r²SCAN relaxation in a fixed cell, 2 runs (80 atoms, 12 k-points, cell with vacuum): 46 min (12 steps) and 59 min (15 steps) on 16 vCPUs (AMD EPYC).", "r²SCAN single point, 2 runs (80 atoms, 24 k-points, cell with vacuum): 9.8 to 10 min each on 16 vCPUs (AMD EPYC).", "Together these used 42 vCPU-hours.", "These runs were for 6 cuts of its faces together."]}}